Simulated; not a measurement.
{"formula": "NH4La(SO4)2", "space_group": "P2_1/m", "property": "elastic stiffness", "method": {"name": "r²SCAN, from the stresses under small strains with the atoms relaxed, at 0 K", "program": "dft", "known_error": "In our tests of r²SCAN on semiconductors and insulators without moments, the bulk modulus was typically 6% from the measured one (167 crystals), and the shear modulus 4%, mostly too high (57)."}, "notes": ["The remaining notes are on the crystal's structure and ground state.", "The gap in r²SCAN is typically 20 to 30% too narrow, by our tests."], "caution": "Some of these results are doubtful; see the notes after them.", "structure": {"cell": {"a": 7.118, "b": 5.442, "c": 9.283, "beta": 98.46}, "sites": [["N", "2e", 0.1899, 0.25, 0.2043], ["H", "2e", 0.182, 0.25, 0.3134], ["H", "2e", 0.3306, 0.25, 0.1886], ["H", "4f", 0.1221, 0.0982, 0.1571], ["La", "2e", 0.2992, 0.25, 0.726], ["S", "2e", 0.6943, 0.25, 0.0702], ["S", "2e", 0.7768, 0.25, 0.5675], ["O", "2e", 0.566, 0.25, 0.9316], ["O", "2e", 0.5866, 0.25, 0.1972], ["O", "2e", 0.5962, 0.25, 0.6276], ["O", "2e", 0.9364, 0.25, 0.6894], ["O", "4f", 0.1852, 0.5268, 0.9178], ["O", "4f", 0.2127, 0.5267, 0.521]], "relaxed_in": "r²SCAN", "starting_structure": "a calculated one from the Materials Project"}, "values": {"bulk_modulus_GPa": null, "shear_modulus_GPa": null, "young_modulus_GPa": null, "poisson_ratio": null, "elastically_stable": null, "elastic_constants_GPa": null, "density_g_per_cm3": 3.26}, "ground_state": {"method": "r²SCAN", "program": "dft", "energy_above_hull_meV_per_atom": 0, "magnetic_order": "none"}, "notes_on_the_results": {"notes": ["A strain of about 1% moves atoms by up to 0.39 Å, too far for the stresses to be taken as linear in it, so there are no reliable elastic constants. The crystal is very soft along that motion, or unstable. Atoms of the site O6, counting that element's sites in the structure's order, move furthest, one of them roughly along [021], under the strain ε₂ = −1%, ε₄ = +1.5% (x along a and y in the plane of a and b).", "A linear fit to the stresses all the same gives, in GPa, C₁₁ = 103, C₁₂ = 22.2, C₁₃ = 27.1, C₂₂ = 50.3, C₂₃ = 36.0, C₃₃ = 80.0, C₄₄ = −27.1, C₅₅ = 22.3, C₆₆ = −10.2, C₁₅ = 11.5, C₂₅ = 8.3, C₃₅ = 19.1, C₄₆ = −32.4 (atoms relaxed under strains of about 1%, x along a and y in the plane of a and b). By those the crystal would be mechanically unstable. These numbers may be far off, and don't count as results."]}, "run_times": {"this_property": ["r²SCAN relaxation in a fixed cell for the elastic constants, 8 runs (32 atoms, 60 k-points): from 22 s (7 steps) to 56 s (11 steps) on 16 vCPUs (AMD EPYC), summing to 5.2 min."]}}